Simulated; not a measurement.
{"material": "β-Al₁.₅In₀.₂₅Ga₀.₂₅O₃/β-AlIn₀.₅Ga₀.₅O₃ on β-Ga₂O₃(010)", "family": "junctions of β-Ga₂O₃'s alloys", "design": {"substrate": "beta-Ga2O3", "face": "010", "first": "beta-Al1.5In0.25Ga0.25O3", "second": "beta-AlIn0.5Ga0.5O3"}, "junction": "β-Al₁.₅In₀.₂₅Ga₀.₂₅O₃/β-AlIn₀.₅Ga₀.₅O₃ on β-Ga₂O₃(010)", "structure": "β-gallia", "substrate": "β-Ga₂O₃", "face": "(010)", "method": {"program": "dft", "version": "0.2.0 for most permittivities and relaxations of superlattices", "settings": "PAW at 520 eV. Each layer is relaxed in r²SCAN as a strained bulk crystal. Its band edges are those of a dielectric-dependent hybrid, which is PBE0 with its share of exact exchange set once to the inverse of the layer's electronic permittivity in r²SCAN. r²SCAN adds the shifts from a finer k-mesh and from spin–orbit coupling. The potentials at the atoms of an r²SCAN superlattice line up the two layers, whose middles are held while the interfaces relax, and the barriers are the mean of its two interfaces'."}, "check_against_measurements": {"summary": "The barrier for electrons was compared with 10 measured junctions of β-(Al,Ga)₂O₃ on β-Ga₂O₃ (Bhuiyan et al., 2020, 2021 and 2023; Wakabayashi et al., 2018), each a valence offset from photoemission plus measured gaps, with up to 52% Al, which was rounded to eighths. Its mean error was 0.07 eV in a value and 0.12 eV in a change between two junctions, but nine of the ten come from one laboratory and are uncertain by 0.15 to 0.2 eV, and four are on (100), which isn't offered here since its calculated value depends by up to 0.2 eV on where the alloy's cell is cut. The barrier for holes, on which the type of alignment rests, failed its check, and the face's effect, alloys with In or more Al, other substrates and the gaps are unchecked.", "properties": {"barrier for electrons": {"bar": "met", "least_change_taken_as_resolved": "0.2 eV"}}, "failed": {"barrier for holes": "an error in a change of 0.133 eV, against a bar of 0.06 and 0.125 for predicting no change"}}, "warnings": "An alloy is one small ordered cell, the interfaces are undoped, and the atoms don't vibrate. Whether a layer could be grown, or would relax its strain, separate or take another structure, is untested.", "definitions": "The barrier for electrons is the second layer's conduction edge less the first's, and that for holes is the first's valence edge less the second's. Of the four methods, the last is the result, and the only one that the check against measurements speaks of. The substrate only sets the lattice in the plane. Strain is positive under tension, against a lattice that in an alloy is interpolated linearly between calculated ones.", "barriers_from_the_first_layer_into_the_second_eV": {"r²SCAN": {"electrons": -0.836, "holes": 0.055}, "HSE06": {"electrons": -0.823, "holes": 0.019}, "dielectric-dependent hybrid": {"electrons": -0.91, "holes": -0.128}, "that hybrid with spin–orbit coupling": {"electrons": -0.911, "holes": -0.127}}, "calculated_alignment": "straddling (type I)", "layers": [{"material": "β-Al₁.₅In₀.₂₅Ga₀.₂₅O₃", "is_an_ordered_model_of_an_alloy": true, "strains_along_the_cell_vectors_in_the_plane_percent": [1.57, 1.26], "principal_strains_in_the_plane_percent": [1.03, 1.67], "strain_along_the_growth_percent": -0.57, "mean_bonds_A": {"In–O": 2.14, "Al–O": 1.959, "Al–O in tetrahedra": 1.788, "Ga–O in tetrahedra": 1.832}, "electronic_permittivity_r2scan": 3.22, "share_of_exact_exchange": 0.311, "orbitals_of_the_edges_r2scan": {"valence": {"O 2p": 0.979, "Al 3p": 0.013}, "conduction": {"O 2s": 0.271, "O 2p": 0.119, "In 5s": 0.227, "Al 3s": 0.195, "Al 3p": 0.02, "Ga 4s": 0.154, "Ga 4p": 0.01}}, "gap_eV": {"r²SCAN": 3.729, "HSE06": 4.81, "dielectric-dependent hybrid": 6.175, "that hybrid with spin–orbit coupling": 6.176}, "structure_before_relaxing_A": {"symbols": ["O", "O", "O", "O", "O", "O", "O", "O", "O", "O", "O", "O", "In", "Al", "Al", "Al", "Al", "Al", "Ga", "Al"], "cell": [[5.809, 0.0, 0.0], [-2.925066, 11.899769, 0.0], [0.0, 0.0, 2.964996]], "positions": [[0.156354, 1.963462, 0.0], [2.764431, 2.05866, 0.0], [0.04208, 5.902285, 0.0], [2.841854, 5.997484, 0.0], [0.119503, 9.841109, 0.0], [2.72758, 9.936307, 0.0], [4.304387, 0.047599, 1.482498], [1.582036, 3.891225, 1.482498], [4.190113, 3.986423, 1.482498], [-1.306179, 7.913346, 1.482498], [1.301898, 8.008545, 1.482498], [-1.420453, 11.85217, 1.482498], [2.990452, 4.045922, 0.0], [-0.106518, 7.853848, 0.0], [1.356015, 1.903963, 1.482498], [1.527919, 9.995806, 1.482498], [4.354899, 1.070979, 0.0], [-1.470965, 10.82879, 0.0], [-0.008432, 4.878905, 1.482498], [2.892366, 7.020864, 1.482498]]}, "structure_after_relaxing_A": {"symbols": ["O", "O", "O", "O", "O", "O", "O", "O", "O", "O", "O", "O", "In", "Al", "Al", "Al", "Al", "Al", "Ga", "Al"], "cell": [[5.809, 0.0, 0.0], [-2.925066, 11.899769, 0.0], [0.0, 0.0, 2.971924]], "positions": [[0.13476, 1.704797, -0.0], [2.718305, 1.854453, 0.0], [0.120768, 6.057026, 0.0], [2.886098, 6.268058, 0.0], [0.092887, 9.857814, -0.0], [2.696955, 10.00738, 0.0], [4.272882, 0.004858, 1.485962], [1.425205, 3.748641, 1.485962], [4.359818, 3.965542, 1.485962], [-1.239926, 7.943781, 1.485962], [1.340936, 8.121024, 1.485962], [-1.448639, 11.724674, 1.485962], [2.936573, 4.087418, 0.0], [-0.048732, 7.940685, -0.0], [1.30665, 1.702441, 1.485962], [1.496488, 10.046925, 1.485962], [4.316348, 0.968575, 0.0], [-1.495926, 10.773087, 0.0], [0.032327, 4.988438, 1.485962], [2.935563, 7.232073, 1.485962]]}}, {"material": "β-AlIn₀.₅Ga₀.₅O₃", "is_an_ordered_model_of_an_alloy": true, "strains_along_the_cell_vectors_in_the_plane_percent": [-0.17, -1.14], "principal_strains_in_the_plane_percent": [-1.73, 0.08], "strain_along_the_growth_percent": 0.96, "mean_bonds_A": {"In–O": 2.13, "Al–O": 1.974, "Al–O in tetrahedra": 1.788, "Ga–O in tetrahedra": 1.831}, "electronic_permittivity_r2scan": 3.44, "share_of_exact_exchange": 0.291, "orbitals_of_the_edges_r2scan": {"valence": {"O 2p": 0.969, "Al 3p": 0.019}, "conduction": {"O 2s": 0.266, "O 2p": 0.131, "In 5s": 0.223, "In 5p": 0.022, "Al 3s": 0.105, "Al 3p": 0.01, "Ga 4s": 0.237, "Ga 4p": 0.007}}, "gap_eV": {"r²SCAN": 2.948, "HSE06": 4.006, "dielectric-dependent hybrid": 5.136, "that hybrid with spin–orbit coupling": 5.138}, "structure_before_relaxing_A": {"symbols": ["O", "O", "O", "O", "O", "O", "O", "O", "O", "O", "O", "O", "In", "In", "Al", "Al", "Al", "Al", "Ga", "Ga"], "cell": [[5.809, 0.0, 0.0], [-2.925066, 11.899769, 0.0], [0.0, 0.0, 3.083412]], "positions": [[0.156354, 1.963462, 0.0], [2.764431, 2.05866, 0.0], [0.04208, 5.902285, 0.0], [2.841854, 5.997484, 0.0], [0.119503, 9.841109, 0.0], [2.72758, 9.936307, 0.0], [4.304387, 0.047599, 1.541706], [1.582036, 3.891225, 1.541706], [4.190113, 3.986423, 1.541706], [-1.306179, 7.913346, 1.541706], [1.301898, 8.008545, 1.541706], [-1.420453, 11.85217, 1.541706], [2.990452, 4.045922, 0.0], [-0.106518, 7.853848, 0.0], [1.356015, 1.903963, 1.541706], [1.527919, 9.995806, 1.541706], [4.354899, 1.070979, 0.0], [-1.470965, 10.82879, 0.0], [-0.008432, 4.878905, 1.541706], [2.892366, 7.020864, 1.541706]]}, "structure_after_relaxing_A": {"symbols": ["O", "O", "O", "O", "O", "O", "O", "O", "O", "O", "O", "O", "In", "In", "Al", "Al", "Al", "Al", "Ga", "Ga"], "cell": [[5.809, 0.0, 0.0], [-2.925066, 11.899769, 0.0], [0.0, 0.0, 3.097557]], "positions": [[0.161857, 1.731198, -0.0], [2.725198, 1.808885, 0.0], [0.069873, 5.792315, -0.0], [2.814061, 6.107454, 0.0], [0.158736, 10.090884, 0.0], [2.722077, 10.168571, 0.0], [4.331696, 0.122377, 1.548778], [1.455444, 3.647594, 1.548778], [4.300313, 3.839782, 1.548778], [-1.416379, 8.059987, 1.548778], [1.42849, 8.252175, 1.548778], [-1.447762, 11.777393, 1.548778], [2.933658, 3.960176, -0.0], [-0.049723, 7.939593, 0.0], [1.29418, 1.700767, 1.548778], [1.589755, 10.199002, 1.548778], [4.345031, 0.993304, 0.0], [-1.461097, 10.906465, -0.0], [0.009934, 4.787924, 1.548778], [2.874, 7.111845, 1.548778]]}}], "superlattice": {"thicknesses_A": {"β-Al₁.₅In₀.₂₅Ga₀.₂₅O₃": 10.4, "β-AlIn₀.₅Ga₀.₅O₃": 10.8}, "atoms_held": [2, 5, 9, 12, 16, 19, 22, 25, 29, 32, 36, 39, 44, 47, 50, 53, 58, 61, 64, 67, 71, 74, 78, 81, 85, 88, 93, 96, 100, 103, 107, 110, 113, 116, 121, 124, 127, 130, 135, 138], "structure_before_relaxing_A": {"symbols": ["O", "O", "O", "O", "O", "O", "O", "O", "O", "O", "O", "O", "O", "O", "O", "O", "O", "O", "O", "O", "O", "O", "O", "O", "O", "O", "O", "O", "O", "O", "O", "O", "O", "O", "O", "O", "O", "O", "O", "O", "O", "O", "In", "In", "In", "In", "Al", "Al", "Al", "Al", "Al", "Al", "Al", "Al", "Al", "Al", "Al", "Al", "Al", "Al", "Al", "Al", "Al", "Ga", "Ga", "Ga", "Al", "Al", "Al", "Al", "O", "O", "O", "O", "O", "O", "O", "O", "O", "O", "O", "O", "O", "O", "O", "O", "O", "O", "O", "O", "O", "O", "O", "O", "O", "O", "O", "O", "O", "O", "O", "O", "O", "O", "O", "O", "O", "O", "O", "O", "O", "O", "In", "In", "In", "In", "In", "In", "In", "Al", "Al", "Al", "Al", "Al", "Al", "Al", "Al", "Al", "Al", "Al", "Al", "Al", "Al", "Ga", "Ga", "Ga", "Ga", "Ga", "Ga", "Ga"], "cell": [[5.809, 0.0, 0.0], [-2.925066, 11.899769, 0.0], [0.0, 0.0, 21.243184]], "positions": [[0.13476, 1.704797, 0.0], [0.13476, 1.704797, 2.971924], [0.13476, 1.704797, 5.943848], [0.13476, 1.704797, 8.915772], [2.718305, 1.854453, 2.971924], [2.718305, 1.854453, 5.943848], [2.718305, 1.854453, 8.915772], [0.120768, 6.057026, 0.0], [0.120768, 6.057026, 2.971924], [0.120768, 6.057026, 5.943848], [0.120768, 6.057026, 8.915772], [2.886098, 6.268058, 2.971924], [2.886098, 6.268058, 5.943848], [2.886098, 6.268058, 8.915772], [0.092887, 9.857814, 0.0], [0.092887, 9.857814, 2.971924], [0.092887, 9.857814, 5.943848], [0.092887, 9.857814, 8.915772], [2.696955, 10.00738, 2.971924], [2.696955, 10.00738, 5.943848], [2.696955, 10.00738, 8.915772], [4.272882, 0.004858, 1.485962], [4.272882, 0.004858, 4.457886], [4.272882, 0.004858, 7.42981], [1.425205, 3.748641, 1.485962], [1.425205, 3.748641, 4.457886], [1.425205, 3.748641, 7.42981], [1.425205, 3.748641, 10.401734], [4.359818, 3.965542, 1.485962], [4.359818, 3.965542, 4.457886], [4.359818, 3.965542, 7.42981], [-1.239926, 7.943781, 1.485962], [-1.239926, 7.943781, 4.457886], [-1.239926, 7.943781, 7.42981], [-1.239926, 7.943781, 10.401734], [1.340936, 8.121024, 1.485962], [1.340936, 8.121024, 4.457886], [1.340936, 8.121024, 7.42981], [-1.448639, 11.724674, 1.485962], [-1.448639, 11.724674, 4.457886], [-1.448639, 11.724674, 7.42981], [-1.448639, 11.724674, 10.401734], [2.936573, 4.087418, 0.0], [2.936573, 4.087418, 2.971924], [2.936573, 4.087418, 5.943848], [2.936573, 4.087418, 8.915772], [-0.048732, 7.940685, 2.971924], [-0.048732, 7.940685, 5.943848], [-0.048732, 7.940685, 8.915772], [1.30665, 1.702441, 1.485962], [1.30665, 1.702441, 4.457886], [1.30665, 1.702441, 7.42981], [1.496488, 10.046925, 1.485962], [1.496488, 10.046925, 4.457886], [1.496488, 10.046925, 7.42981], [1.496488, 10.046925, 10.401734], [4.316348, 0.968575, 0.0], [4.316348, 0.968575, 2.971924], [4.316348, 0.968575, 5.943848], [4.316348, 0.968575, 8.915772], [-1.495926, 10.773087, 2.971924], [-1.495926, 10.773087, 5.943848], [-1.495926, 10.773087, 8.915772], [0.032327, 4.988438, 1.485962], [0.032327, 4.988438, 4.457886], [0.032327, 4.988438, 7.42981], [2.935563, 7.232073, 1.485962], [2.935563, 7.232073, 4.457886], [2.935563, 7.232073, 7.42981], [2.935563, 7.232073, 10.401734], [0.161857, 1.731198, 11.950513], [0.161857, 1.731198, 15.04807], [0.161857, 1.731198, 18.145627], [2.725198, 1.808885, 11.950513], [2.725198, 1.808885, 15.04807], [2.725198, 1.808885, 18.145627], [2.725198, 1.808885, 0.0], [0.069873, 5.792315, 11.950513], [0.069873, 5.792315, 15.04807], [0.069873, 5.792315, 18.145627], [2.814061, 6.107454, 11.950513], [2.814061, 6.107454, 15.04807], [2.814061, 6.107454, 18.145627], [2.814061, 6.107454, 0.0], [0.158736, 10.090884, 11.950513], [0.158736, 10.090884, 15.04807], [0.158736, 10.090884, 18.145627], [2.722077, 10.168571, 11.950513], [2.722077, 10.168571, 15.04807], [2.722077, 10.168571, 18.145627], [2.722077, 10.168571, 0.0], [4.331696, 0.122377, 10.401734], [4.331696, 0.122377, 13.499291], [4.331696, 0.122377, 16.596848], [4.331696, 0.122377, 19.694405], [1.455444, 3.647594, 13.499291], [1.455444, 3.647594, 16.596848], [1.455444, 3.647594, 19.694405], [4.300313, 3.839782, 10.401734], [4.300313, 3.839782, 13.499291], [4.300313, 3.839782, 16.596848], [4.300313, 3.839782, 19.694405], [-1.416379, 8.059987, 13.499291], [-1.416379, 8.059987, 16.596848], [-1.416379, 8.059987, 19.694405], [1.42849, 8.252175, 10.401734], [1.42849, 8.252175, 13.499291], [1.42849, 8.252175, 16.596848], [1.42849, 8.252175, 19.694405], [-1.447762, 11.777393, 13.499291], [-1.447762, 11.777393, 16.596848], [-1.447762, 11.777393, 19.694405], [2.933658, 3.960176, 11.950513], [2.933658, 3.960176, 15.04807], [2.933658, 3.960176, 18.145627], [-0.049723, 7.939593, 11.950513], [-0.049723, 7.939593, 15.04807], [-0.049723, 7.939593, 18.145627], [-0.049723, 7.939593, 0.0], [1.29418, 1.700767, 10.401734], [1.29418, 1.700767, 13.499291], [1.29418, 1.700767, 16.596848], [1.29418, 1.700767, 19.694405], [1.589755, 10.199002, 13.499291], [1.589755, 10.199002, 16.596848], [1.589755, 10.199002, 19.694405], [4.345031, 0.993304, 11.950513], [4.345031, 0.993304, 15.04807], [4.345031, 0.993304, 18.145627], [-1.461097, 10.906465, 11.950513], [-1.461097, 10.906465, 15.04807], [-1.461097, 10.906465, 18.145627], [-1.461097, 10.906465, 0.0], [0.009934, 4.787924, 10.401734], [0.009934, 4.787924, 13.499291], [0.009934, 4.787924, 16.596848], [0.009934, 4.787924, 19.694405], [2.874, 7.111845, 13.499291], [2.874, 7.111845, 16.596848], [2.874, 7.111845, 19.694405]]}, "structure_after_relaxing_A": {"symbols": ["O", "O", "O", "O", "O", "O", "O", "O", "O", "O", "O", "O", "O", "O", "O", "O", "O", "O", "O", "O", "O", "O", "O", "O", "O", "O", "O", "O", "O", "O", "O", "O", "O", "O", "O", "O", "O", "O", "O", "O", "O", "O", "In", "In", "In", "In", "Al", "Al", "Al", "Al", "Al", "Al", "Al", "Al", "Al", "Al", "Al", "Al", "Al", "Al", "Al", "Al", "Al", "Ga", "Ga", "Ga", "Al", "Al", "Al", "Al", "O", "O", "O", "O", "O", "O", "O", "O", "O", "O", "O", "O", "O", "O", "O", "O", "O", "O", "O", "O", "O", "O", "O", "O", "O", "O", "O", "O", "O", "O", "O", "O", "O", "O", "O", "O", "O", "O", "O", "O", "O", "O", "In", "In", "In", "In", "In", "In", "In", "Al", "Al", "Al", "Al", "Al", "Al", "Al", "Al", "Al", "Al", "Al", "Al", "Al", "Al", "Ga", "Ga", "Ga", "Ga", "Ga", "Ga", "Ga"], "cell": [[5.809, 0.0, 0.0], [-2.925066, 11.899769, 0.0], [0.0, 0.0, 21.243184]], "positions": [[0.154953, 1.71924, -0.048781], [0.140454, 1.720892, 2.971411], [0.13476, 1.704797, 5.943848], [0.147696, 1.720646, 8.93282], [2.721484, 1.845426, 2.985514], [2.718305, 1.854453, 5.943848], [2.726585, 1.849122, 8.918876], [0.120268, 5.81028, -0.098381], [0.106881, 6.029472, 2.932873], [0.120768, 6.057026, 5.943848], [0.111023, 6.034472, 8.973173], [2.850443, 6.205743, 3.02138], [2.886098, 6.268058, 5.943848], [2.853115, 6.212228, 8.881259], [0.151226, 10.050713, -0.020262], [0.098531, 9.879779, 2.983551], [0.092887, 9.857814, 5.943848], [0.09354, 9.884738, 8.906889], [2.695744, 10.058046, 2.9746], [2.696955, 10.00738, 5.943848], [2.694951, 10.076053, 8.930418], [4.30227, 0.060519, 1.470439], [4.272882, 0.004858, 4.457886], [4.277303, 0.023586, 7.439142], [1.437618, 3.694643, 1.470908], [1.425205, 3.748641, 4.457886], [1.426963, 3.750931, 7.436824], [1.440743, 3.698727, 10.436946], [4.335226, 3.896243, 1.462141], [4.359818, 3.965542, 4.457886], [4.364041, 3.976199, 7.435445], [-1.342655, 7.969566, 1.688972], [-1.239926, 7.943781, 4.457886], [-1.23866, 7.926948, 7.404924], [-1.335965, 7.969189, 10.216756], [1.400111, 8.160991, 1.601675], [1.340936, 8.121024, 4.457886], [1.342566, 8.122271, 7.434624], [-1.44801, 11.751808, 1.479423], [-1.448639, 11.724674, 4.457886], [-1.446514, 11.731694, 7.430245], [-1.444561, 11.755787, 10.431606], [2.923596, 4.023946, -0.0407], [2.937963, 4.046038, 2.970731], [2.936573, 4.087418, 5.943848], [2.942304, 4.048511, 8.928595], [-0.042045, 7.959307, 3.033127], [-0.048732, 7.940685, 5.943848], [-0.04501, 7.964576, 8.857634], [1.304544, 1.702012, 1.468641], [1.30665, 1.702441, 4.457886], [1.308142, 1.702304, 7.432634], [1.540003, 10.120042, 1.468997], [1.496488, 10.046925, 4.457886], [1.500146, 10.072849, 7.446623], [1.547187, 10.122662, 10.448854], [4.333602, 0.991789, -0.042694], [4.326508, 0.97887, 2.97619], [4.316348, 0.968575, 5.943848], [4.331292, 0.984445, 8.932527], [-1.48705, 10.789718, 2.962852], [-1.495926, 10.773087, 5.943848], [-1.485728, 10.805747, 8.937149], [0.022061, 4.886949, 1.486152], [0.032327, 4.988438, 4.457886], [0.039008, 4.997206, 7.447767], [2.90511, 7.184355, 1.562705], [2.935563, 7.232073, 4.457886], [2.935145, 7.217801, 7.424143], [2.906975, 7.187527, 10.348367], [0.156103, 1.720289, 11.966978], [0.161857, 1.731198, 15.04807], [0.158114, 1.733958, 18.136558], [2.724654, 1.834559, 11.948842], [2.725198, 1.808885, 15.04807], [2.722008, 1.808019, 18.138266], [2.722126, 1.830362, -0.032429], [0.125984, 5.809472, 12.014455], [0.069873, 5.792315, 15.04807], [0.07279, 5.796586, 18.122961], [2.875525, 6.217628, 11.852032], [2.814061, 6.107454, 15.04807], [2.823197, 6.119597, 18.162684], [2.875032, 6.207207, 0.07263], [0.14992, 10.053088, 11.94146], [0.158736, 10.090884, 15.04807], [0.163892, 10.084491, 18.131096], [2.724841, 10.105204, 11.964074], [2.722077, 10.168571, 15.04807], [2.725977, 10.153136, 18.129756], [2.722983, 10.095925, -0.040352], [4.303349, 0.064599, 10.442784], [4.324877, 0.10487, 13.502424], [4.331696, 0.122377, 16.596848], [4.324768, 0.097805, 19.671582], [1.458853, 3.648847, 13.504277], [1.455444, 3.647594, 16.596848], [1.457362, 3.648895, 19.666099], [4.33195, 3.909762, 10.447245], [4.288249, 3.849185, 13.495636], [4.300313, 3.839782, 16.596848], [4.29295, 3.836574, 19.670003], [-1.407757, 8.059299, 13.479925], [-1.416379, 8.059987, 16.596848], [-1.418808, 8.087083, 19.704252], [1.40352, 8.17203, 10.312227], [1.411815, 8.241462, 13.489532], [1.42849, 8.252175, 16.596848], [1.408096, 8.241538, 19.690529], [-1.444944, 11.773386, 13.498761], [-1.447762, 11.777393, 16.596848], [-1.446273, 11.766314, 19.669611], [2.922594, 4.029801, 11.956863], [2.933658, 3.960176, 15.04807], [2.927982, 3.970062, 18.129532], [-0.074301, 7.914451, 11.886966], [-0.049723, 7.939593, 15.04807], [-0.056249, 7.931649, 18.151559], [-0.074356, 7.912403, 0.036295], [1.307751, 1.707694, 10.442361], [1.300005, 1.70289, 13.499261], [1.29418, 1.700767, 16.596848], [1.305642, 1.697343, 19.670596], [1.583445, 10.173198, 13.515611], [1.589755, 10.199002, 16.596848], [1.581022, 10.170145, 19.660308], [4.33389, 0.9908, 11.964744], [4.345031, 0.993304, 15.04807], [4.342676, 0.994622, 18.138254], [-1.470947, 10.879323, 11.970244], [-1.461097, 10.906465, 15.04807], [-1.459119, 10.889413, 18.129155], [-1.473053, 10.868636, -0.051586], [0.024285, 4.893677, 10.425354], [0.006824, 4.778414, 13.520079], [0.009934, 4.787924, 16.596848], [0.00546, 4.771698, 19.647904], [2.871076, 7.120014, 13.475581], [2.874, 7.111845, 16.596848], [2.870988, 7.133371, 19.714813]]}}, "run_times": ["r²SCAN relaxation of a strained layer in the DFT code, 2 runs (20 atoms): 21 to 49 s each on 16 vCPUs (AMD EPYC, Intel Xeon).", "r²SCAN bands and permittivity of a strained layer in the DFT code, 2 runs (20 atoms): 80 to 108 s each on 16 vCPUs (AMD EPYC, Intel Xeon).", "r²SCAN, HSE06, dielectric-dependent hybrid and spin–orbit levels of a strained layer in the DFT code, 2 runs (20 atoms): 52 to 96 s each on 16 vCPUs (AMD EPYC, Intel Xeon).", "r²SCAN relaxation of the superlattice (140 atoms): 107 s on 16 vCPUs (AMD EPYC)."]}